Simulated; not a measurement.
{"material": "amorphous Nb₀.₉Sm₀.₁O₁.₇₅N₀.₄₄ on monolayer WSe₂", "family": "amorphous insulators on monolayer channels", "design": {"channel": "WSe2", "host": "Nb", "guest": "Sm", "share": 0.1, "nitrogen": 0.2}, "what": "one periodic stack of amorphous Nb₀.₉Sm₀.₁O₁.₇₅N₀.₄₄ and monolayer WSe₂, with two interfaces", "formula": "Nb34Sm4W12H8N18O68Se24", "method": "A stack is periodic, with one perfect trigonal prismatic sheet of 12 formula units between the two faces of a film of the insulator. The film was melted and quenched alone by the learned potential PET-MAD, with every mass set to 25 u, and four hydrogens on each face, which extra anions balance (two H₂O in an oxide). Restraints kept it within 21 Å, the anions apart, and each hydrogen on an anion near its face. That potential, with D3's dispersion, laid the sheet on the film and set the stack's height. Then r²SCAN+rVV10 relaxed its atoms for up to about eight steps at Γ, and r²SCAN at one other k-point lined up the sheet and the film's middle by the potentials at their atoms. The insulator's edges are medians over 5 cells of the glass alone, which PET-MAD quenched and r²SCAN relaxed. They are from PBE0 with 1/ε∞ of exact exchange, in one snapshot of PET-MAD's zero-point and 300 K vibrations. The sheet is cut from the 2H crystal, as r²SCAN+rVV10 relaxes that. Its edges are the free sheet's in HSE06, each moved as spin–orbit coupling moves r²SCAN's. The code is our DFT code, but for the crystal, the spin–orbit shifts and the glass's ε∞, which are VASP's.", "check_against_measurements": {"summary": "This method failed its check, against 20 barriers for holes by photoemission on MoS₂ and WS₂ of one or more layers. A change of insulator was 1.31 eV off (root mean square), where 0.5 was allowed and predicting no change gives 1.28. The values were 1.0 eV off, and the worst, one each of TiO₂ and ZnO, 2.5 eV. Three changes of channel on silica were 0.95 eV off, against 0.57. Six conduction edges by internal photoemission were from 0.4 eV too low to 1.4 eV too high. These figures are from before hydrogen was tethered to the anions in the melt. The channel's gap, which the barrier for electrons subtracts, is unchecked, as are the density, the permittivity and the bonds.", "properties": {}}, "known_limit": "Where our DFT code holds a lanthanide's 4f shell in the core, it uses pslibrary's PAW files with an added f projector. That projector was set by agreement with VASP, so a repeat in VASP isn't wholly independent.", "caveats": ["The barriers rest on the dipoles of the film's faces, which the potential and the assumed amount of hydrogen set, and the standard errors leave that out. The potential feels no long-range field, and nothing keeps a film unpolarised. So a stack's barriers are for the film's middle, between faces whose own can differ by 2 eV. An insulator that is grown on a sheet may meet it quite differently, and its screening of the sheet's gap isn't included.", "A stack has a gap if r²SCAN gives it over 0.3 eV at its one k-point. The others are averaged in, and the mean is unsound if they are the majority.", "The learned potential treated Sm as Y. DFT has Sm with its 4f shell in the core, so the edges leave out any 4f levels.", "By our own rule, a cell is partly crystallised if its cations' strongest Bragg peak is over half a perfect crystal's. Glassy ones have 0.15 to 0.4 of it, and some lie between.", "The hybrid's gaps of these glasses can miss those of real films by about 2 eV either way. Silica's is 9.9 eV against a measured 8.9 (Afanas'ev and Stesmans, 2000).", "The quick quench leaves defects in some films, such as molecules of water, or silicon with under four anions."], "this_stack": {"electron_barrier_ev": -0.712, "hole_barrier_ev": 2.886, "r2scan_gap_at_one_k_point_ev": 0.956}, "mean_of_all_stacks": {"electron_barrier_ev": -0.535, "hole_barrier_ev": 2.703, "percent_with_a_gap": 93.75}, "partly_crystallised": false, "strongest_bragg_peak_of_the_cations": 0.258, "closest_pair_across_without_hydrogen": {"atoms": "Se–O", "angstrom": 3.06}, "hydrogens_on_no_anion": 0, "oxygens_with_two_or_more_hydrogens": 1, "quench_ps": 14.7, "structure_from_learned_potential": {"lattice_angstrom": [[11.424, 0.0, 0.0], [-5.712, 9.894, 0.0], [0.0, 0.0, 26.135]], "sites_fractional": [["W", 0.1674, 0.6512, 0.0652], ["Se", 0.8349, 0.3185, 0.0012], ["Se", 0.8352, 0.3178, 0.1282], ["W", 0.3345, 0.9845, 0.0649], ["Se", 0.0007, 0.651, 0.0016], ["Se", 0.0006, 0.6516, 0.1287], ["W", 0.1679, 0.1511, 0.0648], ["Se", 0.8334, 0.8166, 0.001], ["Se", 0.8337, 0.818, 0.1276], ["W", 0.3343, 0.4837, 0.0659], ["Se", 0.0015, 0.1515, 0.001], ["Se", 0.0006, 0.1508, 0.1282], ["W", 0.5011, 0.8173, 0.0652], ["Se", 0.1693, 0.4851, 0.0017], ["Se", 0.1668, 0.4843, 0.1288], ["W", 0.501, 0.3176, 0.0655], ["Se", 0.1677, 0.9843, 0.0011], ["Se", 0.1671, 0.9837, 0.128], ["W", 0.6674, 0.6499, 0.0654], ["Se", 0.335, 0.3182, 0.0017], ["Se", 0.3337, 0.3165, 0.1291], ["W", 0.8341, 0.9844, 0.0644], ["Se", 0.5012, 0.6494, 0.0028], ["Se", 0.5012, 0.6512, 0.1293], ["W", 0.6681, 0.1515, 0.0648], ["Se", 0.3345, 0.8173, 0.0016], ["Se", 0.3343, 0.818, 0.1286], ["W", 0.8342, 0.4844, 0.0651], ["Se", 0.5011, 0.1516, 0.0015], ["Se", 0.5015, 0.1507, 0.1286], ["W", 0.0003, 0.8174, 0.0646], ["Se", 0.6672, 0.4837, 0.0017], ["Se", 0.6678, 0.4837, 0.129], ["W", 0.0014, 0.3181, 0.0647], ["Se", 0.6668, 0.9838, 0.0012], ["Se", 0.6681, 0.9848, 0.1284], ["O", 0.4827, 0.2703, 0.689], ["O", 0.8689, 0.0877, 0.8037], ["Nb", 0.1207, 0.8139, 0.3516], ["O", 0.2337, 0.8582, 0.7998], ["N", 0.7144, 0.1697, 0.7349], ["O", 0.8423, 0.1084, 0.5216], ["O", 0.2226, 0.3094, 0.762], ["O", 0.1767, 0.2091, 0.6643], ["O", 0.3694, 0.6387, 0.6057], ["N", 0.5898, 0.1371, 0.6327], ["Sm", 0.4117, 0.4233, 0.3861], ["Nb", 0.5375, 0.4459, 0.6554], ["Nb", 0.8057, 0.7417, 0.5947], ["O", 0.9521, 0.1332, 0.3149], ["Nb", 0.0488, 0.82, 0.8048], ["N", 0.8761, 0.7819, 0.7631], ["Nb", 0.6624, 0.6762, 0.4509], ["Nb", 0.809, 0.9928, 0.3831], ["Nb", 0.8391, 0.2321, 0.7862], ["Nb", 0.9959, 0.5596, 0.5626], ["O", 0.2568, 0.305, 0.2726], ["Nb", 0.4529, 0.3867, 0.5192], ["Nb", 0.7239, 0.9181, 0.5167], ["O", 0.1139, 0.4611, 0.5532], ["N", 0.7538, 0.128, 0.3886], ["O", 0.4814, 0.6012, 0.4409], ["O", 0.4271, 0.5601, 0.7996], ["O", 0.5821, 0.569, 0.87], ["Nb", 0.0056, 0.0796, 0.6344], ["O", 0.0649, 0.3812, 0.2595], ["Nb", 0.5075, 0.7167, 0.6529], ["Nb", 0.3348, 0.8031, 0.7589], ["Nb", 0.7994, 0.744, 0.2919], ["Nb", 0.3083, 0.4978, 0.7429], ["O", 0.944, 0.3368, 0.4619], ["O", 0.7422, 0.8522, 0.3301], ["O", 0.3496, 0.4716, 0.531], ["O", 0.0444, 0.5335, 0.8921], ["O", 0.9066, 0.8557, 0.239], ["N", 0.7117, 0.8716, 0.4425], ["Nb", 0.0327, 0.755, 0.4726], ["N", 0.7761, 0.4075, 0.3401], ["O", 0.5144, 0.2645, 0.542], ["O", 0.4584, 0.2282, 0.255], ["Nb", 0.1209, 0.3211, 0.3085], ["O", 0.0051, 0.7556, 0.8674], ["Nb", 0.1509, 0.8671, 0.5769], ["O", 0.6635, 0.5192, 0.7199], ["Nb", 0.634, 0.3805, 0.2878], ["Nb", 0.3074, 0.174, 0.2974], ["O", 0.0791, 0.9617, 0.6128], ["O", 0.8524, 0.3685, 0.5646], ["O", 0.4702, 0.8271, 0.8076], ["O", 0.8414, 0.9217, 0.5896], ["N", 0.1373, 0.9253, 0.511], ["N", 0.9363, 0.7357, 0.3298], ["O", 0.8637, 0.713, 0.4453], ["O", 0.4114, 0.7081, 0.7145], ["O", 0.2633, 0.4831, 0.3494], ["Nb", 0.6878, 0.0454, 0.6801], ["Nb", 0.828, 0.9253, 0.7611], ["O", 0.2434, 0.9885, 0.3238], ["O", 0.4158, 0.3666, 0.5996], ["Nb", 0.1727, 0.5814, 0.3787], ["O", 0.2705, 0.6379, 0.4352], ["Nb", 0.069, 0.5481, 0.7198], ["N", 0.9746, 0.0323, 0.7104], ["Sm", 0.245, 0.4094, 0.6144], ["O", 0.9928, 0.3752, 0.7609], ["O", 0.4452, 0.71, 0.9008], ["Nb", 0.8463, 0.3119, 0.3991], ["Nb", 0.1536, 0.1282, 0.7379], ["Nb", 0.0064, 0.2784, 0.518], ["O", 0.3137, 0.8427, 0.5469], ["O", 0.0175, 0.3863, 0.3642], ["N", 0.4126, 0.4963, 0.6855], ["O", 0.6186, 0.5141, 0.4961], ["O", 0.6632, 0.58, 0.3869], ["O", 0.9148, 0.5169, 0.6844], ["O", 0.0957, 0.0133, 0.7979], ["O", 0.1141, 0.681, 0.6087], ["N", 0.6317, 0.6479, 0.625], ["O", 0.1587, 0.059, 0.2466], ["O", 0.0595, 0.2186, 0.5849], ["Sm", 0.1727, 0.1085, 0.4389], ["Sm", 0.3255, 0.6532, 0.5185], ["O", 0.6087, 0.1116, 0.5346], ["O", 0.9728, 0.0432, 0.4084], ["O", 0.7738, 0.5316, 0.8823], ["N", 0.5449, 0.8514, 0.5305], ["O", 0.7227, 0.3249, 0.2378], ["O", 0.1822, 0.7354, 0.7087], ["O", 0.0946, 0.6358, 0.5008], ["Nb", 0.5229, 0.7152, 0.844], ["O", 0.889, 0.7299, 0.6565], ["O", 0.7851, 0.426, 0.4376], ["O", 0.3712, 0.295, 0.4575], ["O", 0.2229, 0.6013, 0.7764], ["N", 0.9626, 0.6134, 0.7791], ["O", 0.2523, 0.0467, 0.7138], ["Nb", 0.9038, 0.5239, 0.8496], ["O", 0.6804, 0.4312, 0.6155], ["O", 0.2333, 0.2157, 0.3638], ["O", 0.2251, 0.727, 0.3322], ["Nb", 0.6601, 0.2753, 0.5798], ["N", 0.5575, 0.8956, 0.6306], ["N", 0.6904, 0.8875, 0.7158], ["O", 0.7239, 0.8455, 0.8381], ["O", 0.1347, 0.8998, 0.4157], ["Nb", 0.4163, 0.0873, 0.6775], ["O", 0.853, 0.1173, 0.648], ["O", 0.7282, 0.7486, 0.5225], ["O", 0.1655, 0.4747, 0.6856], ["O", 0.1157, 0.2379, 0.4835], ["N", 0.034, 0.6405, 0.4015], ["O", 0.805, 0.3321, 0.8378], ["O", 0.4856, 0.3186, 0.3395], ["N", 0.9349, 0.6936, 0.5491], ["N", 0.6777, 0.5612, 0.2728], ["O", 0.3291, 0.9945, 0.6157], ["Nb", 0.8441, 0.6287, 0.7194], ["Nb", 0.4906, 0.9654, 0.5747], ["Nb", 0.8256, 0.5556, 0.386], ["O", 0.4489, 0.9709, 0.7192], ["H", 0.1507, 0.118, 0.2222], ["H", 0.8161, 0.3505, 0.2431], ["H", 0.0037, 0.9304, 0.2419], ["H", 0.8956, 0.1209, 0.2855], ["H", 0.7642, 0.9262, 0.859], ["H", 0.6699, 0.5681, 0.8775], ["H", 0.5276, 0.4864, 0.8513], ["H", 0.1224, 0.6159, 0.9031]]}, "structure_after_r2scan": {"lattice_angstrom": [[11.424, 0.0, 0.0], [-5.712, 9.894, 0.0], [0.0, 0.0, 26.135]], "sites_fractional": [["W", 0.1194, 0.5735, 0.0659], ["Se", 0.7862, 0.2404, 0.0019], ["Se", 0.7869, 0.2402, 0.1297], ["W", 0.2863, 0.907, 0.066], ["Se", 0.9522, 0.5738, 0.0024], ["Se", 0.9525, 0.5734, 0.13], ["W", 0.1196, 0.0732, 0.066], ["Se", 0.7863, 0.7406, 0.0017], ["Se", 0.7844, 0.7386, 0.1294], ["W", 0.2859, 0.4072, 0.0657], ["Se", 0.9531, 0.0734, 0.002], ["Se", 0.9531, 0.0742, 0.1298], ["W", 0.4527, 0.7398, 0.0655], ["Se", 0.1196, 0.4074, 0.0016], ["Se", 0.1196, 0.407, 0.1298], ["W", 0.4531, 0.2399, 0.066], ["Se", 0.1197, 0.9069, 0.0021], ["Se", 0.1195, 0.9064, 0.1299], ["W", 0.6187, 0.573, 0.0654], ["Se", 0.2861, 0.2399, 0.0021], ["Se", 0.2868, 0.2411, 0.1295], ["W", 0.7862, 0.9068, 0.066], ["Se", 0.4521, 0.5727, 0.0017], ["Se", 0.4527, 0.5735, 0.1297], ["W", 0.6197, 0.0738, 0.066], ["Se", 0.2857, 0.7403, 0.0018], ["Se", 0.2864, 0.74, 0.1297], ["W", 0.7858, 0.4067, 0.066], ["Se", 0.4529, 0.0733, 0.002], ["Se", 0.4531, 0.0737, 0.1301], ["W", 0.9526, 0.7405, 0.066], ["Se", 0.6192, 0.4062, 0.0018], ["Se", 0.6191, 0.4073, 0.1297], ["W", 0.9534, 0.2408, 0.0656], ["Se", 0.6201, 0.9075, 0.0021], ["Se", 0.6192, 0.9065, 0.1297], ["O", 0.5026, 0.2903, 0.6906], ["O", 0.9023, 0.1127, 0.8008], ["Nb", 0.1263, 0.835, 0.3487], ["O", 0.2584, 0.8862, 0.8004], ["N", 0.7367, 0.1932, 0.7337], ["O", 0.8576, 0.1315, 0.5204], ["O", 0.2306, 0.3311, 0.7611], ["O", 0.1942, 0.2238, 0.6616], ["O", 0.3889, 0.6612, 0.607], ["N", 0.6077, 0.1597, 0.6326], ["Sm", 0.4183, 0.4501, 0.3846], ["Nb", 0.5569, 0.4667, 0.6564], ["Nb", 0.8214, 0.761, 0.5935], ["O", 0.9543, 0.151, 0.3149], ["Nb", 0.0713, 0.8505, 0.8068], ["N", 0.8964, 0.8097, 0.7632], ["Nb", 0.6722, 0.6964, 0.4526], ["Nb", 0.8145, 0.0134, 0.3835], ["Nb", 0.8556, 0.2464, 0.7871], ["Nb", 0.0074, 0.5786, 0.5628], ["O", 0.2616, 0.3257, 0.2712], ["Nb", 0.4678, 0.4044, 0.5198], ["Nb", 0.7405, 0.9424, 0.5165], ["O", 0.1277, 0.4834, 0.5532], ["N", 0.7599, 0.1479, 0.3918], ["O", 0.4872, 0.623, 0.4486], ["O", 0.4437, 0.5786, 0.8026], ["O", 0.6202, 0.6079, 0.879], ["Nb", 0.0197, 0.097, 0.6326], ["O", 0.0639, 0.3991, 0.2592], ["Nb", 0.5277, 0.741, 0.6542], ["Nb", 0.3592, 0.8289, 0.7625], ["Nb", 0.8063, 0.7693, 0.2905], ["Nb", 0.3274, 0.5218, 0.7445], ["O", 0.9519, 0.3622, 0.4628], ["O", 0.749, 0.8751, 0.3296], ["O", 0.3581, 0.4809, 0.5333], ["O", 0.065, 0.568, 0.8835], ["O", 0.9133, 0.876, 0.2371], ["N", 0.7204, 0.8885, 0.4423], ["Nb", 0.037, 0.766, 0.4716], ["N", 0.7799, 0.4229, 0.3392], ["O", 0.523, 0.2795, 0.5436], ["O", 0.4638, 0.2524, 0.2519], ["Nb", 0.1216, 0.3387, 0.3071], ["O", 0.0298, 0.8198, 0.8702], ["Nb", 0.1719, 0.8884, 0.576], ["O", 0.6891, 0.5435, 0.7189], ["Nb", 0.6371, 0.3966, 0.2847], ["Nb", 0.3126, 0.1969, 0.2954], ["O", 0.0943, 0.9799, 0.6101], ["O", 0.8687, 0.3868, 0.565], ["O", 0.4938, 0.8501, 0.8094], ["O", 0.8571, 0.9427, 0.5893], ["N", 0.1444, 0.9364, 0.5099], ["N", 0.9383, 0.7601, 0.3317], ["O", 0.8704, 0.7303, 0.4446], ["O", 0.4317, 0.7269, 0.7162], ["O", 0.2623, 0.5008, 0.3467], ["Nb", 0.7036, 0.0666, 0.6793], ["Nb", 0.8418, 0.9454, 0.7596], ["O", 0.2463, 0.0119, 0.3241], ["O", 0.4357, 0.3881, 0.6014], ["Nb", 0.1724, 0.6018, 0.3757], ["O", 0.2785, 0.6637, 0.4301], ["Nb", 0.0924, 0.5842, 0.7206], ["N", 0.9895, 0.0547, 0.7085], ["Sm", 0.2579, 0.4294, 0.6166], ["O", 0.9967, 0.4208, 0.773], ["O", 0.4594, 0.7186, 0.9025], ["Nb", 0.8512, 0.334, 0.3998], ["Nb", 0.1697, 0.1526, 0.736], ["Nb", 0.0199, 0.3038, 0.517], ["O", 0.3301, 0.8665, 0.545], ["O", 0.0197, 0.4031, 0.3636], ["N", 0.4318, 0.5143, 0.6885], ["O", 0.6335, 0.5362, 0.4995], ["O", 0.6639, 0.6004, 0.3887], ["O", 0.9399, 0.5473, 0.6829], ["O", 0.1188, 0.0422, 0.7952], ["O", 0.1309, 0.7061, 0.6073], ["N", 0.649, 0.6686, 0.6255], ["O", 0.1633, 0.0769, 0.2452], ["O", 0.0704, 0.2353, 0.5827], ["Sm", 0.1846, 0.1249, 0.4384], ["Sm", 0.3465, 0.6716, 0.5143], ["O", 0.6229, 0.1323, 0.5338], ["O", 0.9791, 0.0661, 0.4085], ["O", 0.804, 0.5591, 0.8598], ["N", 0.5629, 0.8744, 0.532], ["O", 0.7355, 0.3488, 0.2379], ["O", 0.2122, 0.7645, 0.7067], ["O", 0.1017, 0.6509, 0.4994], ["Nb", 0.5409, 0.7316, 0.8464], ["O", 0.9098, 0.7574, 0.6554], ["O", 0.7885, 0.4486, 0.4361], ["O", 0.3874, 0.3173, 0.457], ["O", 0.2448, 0.6311, 0.7778], ["N", 0.9936, 0.6494, 0.7768], ["O", 0.2678, 0.0665, 0.712], ["Nb", 0.9213, 0.5166, 0.8372], ["O", 0.6973, 0.4512, 0.6144], ["O", 0.2388, 0.2358, 0.3618], ["O", 0.2232, 0.7447, 0.3275], ["Nb", 0.6756, 0.2945, 0.5794], ["N", 0.5688, 0.9167, 0.6305], ["N", 0.7045, 0.9034, 0.7124], ["O", 0.7399, 0.8665, 0.8356], ["O", 0.1432, 0.9083, 0.4152], ["Nb", 0.431, 0.1069, 0.6789], ["O", 0.8667, 0.1373, 0.6466], ["O", 0.7447, 0.7728, 0.5226], ["O", 0.1763, 0.4885, 0.6918], ["O", 0.1304, 0.2698, 0.4799], ["N", 0.0327, 0.6509, 0.3989], ["O", 0.8033, 0.3194, 0.8416], ["O", 0.4901, 0.3321, 0.3382], ["N", 0.9385, 0.7018, 0.5478], ["N", 0.6844, 0.5804, 0.2771], ["O", 0.348, 0.0157, 0.6154], ["Nb", 0.8683, 0.6592, 0.7188], ["Nb", 0.5047, 0.9883, 0.5749], ["Nb", 0.8253, 0.5732, 0.3816], ["O", 0.4733, 0.9954, 0.7197], ["H", 0.1619, 0.1318, 0.2172], ["H", 0.8298, 0.3745, 0.2398], ["H", 0.0111, 0.9529, 0.2398], ["H", 0.8975, 0.1326, 0.285], ["H", 0.7986, 0.9191, 0.8635], ["H", 0.7026, 0.5978, 0.8701], ["H", 0.5487, 0.517, 0.8865], ["H", 0.0932, 0.6377, 0.9094]]}, "definitions": "The barrier for holes is the channel's valence edge less the insulator's, and that for electrons is the insulator's conduction edge less the channel's. By our own rule, the glass's valence edge passes over one filled level for every 20 anions, which in oxides usually puts it 0.2 to 0.7 eV under the highest, and with nitrogen can put it further. Its conduction edge passes over up to as many empty levels that are spread over fewer than ten atoms.", "run_times": ["r²SCAN and HSE06 on the channel in our DFT code, 2 runs (3 to 12 atoms): 24 to 45 s each on 16 vCPUs (AMD EPYC, Intel Xeon).", "melt, quench and vibrations of the glass with PET-MAD, 6 runs (102 atoms): 1,970 to 2,601 s each on 4 vCPUs (AMD EPYC).", "r²SCAN relaxation of the glass in our DFT code, 5 runs (102 atoms): 301 to 576 s each on 16 vCPUs (AMD EPYC).", "levels of the glass in our DFT code, once with HSE06 and twice with dielectric-dependent PBE0, 5 runs (102 atoms): 281 to 441 s each on 16 vCPUs (AMD EPYC, Intel Xeon).", "r²SCAN relaxation of the glass in our DFT code, with no result: 318 s on 16 vCPUs (AMD EPYC).", "melt and quench of the film with PET-MAD, 16 runs (132 atoms): 1,771 to 2,637 s each on 4 vCPUs (AMD EPYC).", "relaxation of the sheet on the film with PET-MAD and D3, 16 runs (168 atoms): 226 to 807 s each on 4 vCPUs (AMD EPYC, Intel Xeon).", "r²SCAN+rVV10 relaxation of the stack in our DFT code, 16 runs (168 atoms): 99 to 246 s each on 16 vCPUs (AMD EPYC, Intel Xeon)."]}